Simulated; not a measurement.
{"formula": "Rb2TeOF4", "space_group": "Cmcm", "property": "effective masses", "method": {"name": "r²SCAN without spin–orbit coupling or phonons, as the bare bands' conductivity masses, averaged over each edge's carriers at 300 K", "program": "The DFT code and BoltzTraP2 26.3.1", "known_error": "We have no test on bands as narrow as its holes', whose masses depend strongly on the functional, and whose real carriers often hop as small polarons, while in our tests the electrons' masses of 12 semiconductors were 8% off HSE06's."}, "notes": ["A carrier's mass is the harmonic mean over directions.", "The distance to the next band is the least at one k-point, among the states within 0.1 eV of the edge.", "Spin–orbit coupling on its heavy atoms can change the masses markedly.", "Coordinates of k are in the reciprocal axes of the conventional cell.", "The remaining notes are on the crystal's structure and ground state.", "The gap of a halide in r²SCAN is typically 25 to 35% too narrow, by our tests."], "values": {"electron_mass_mₑ": 2.0, "electron_masses_by_direction_mₑ": {"along a": 1.6, "along b": 2.1, "along c": 2.4}, "electron_density_of_states_mass_mₑ": 2.8, "effective_density_of_conduction_states_at_300_K_per_cm3": 1.2e+20, "conduction_bottom_at": "near k = (0, 1, 0.24)", "distance_to_the_next_conduction_band_eV": 0.21, "hole_mass_mₑ": 25, "hole_masses_by_direction_mₑ": {"along c": 19, "along a": 20, "along b": 49}, "hole_density_of_states_mass_mₑ": 33, "effective_density_of_valence_states_at_300_K_per_cm3": 4.7e+21, "valence_top_at": "near k = (0.47, 0, 0)", "distance_to_the_next_valence_band_eV": 0.0}, "structure": {"cell": {"a": 6.435, "b": 13.847, "c": 6.902}, "sites": [["Rb", "4c", 0, 0.0578, 0.25], ["Rb", "4c", 0, 0.7428, 0.25], ["Te", "4c", 0, 0.3932, 0.25], ["O", "4c", 0, 0.2636, 0.25], ["F", "16h", 0.2335, 0.3896, 0.042]], "relaxed_in": "r²SCAN", "starting_structure": "a calculated one, made by putting other elements into a structure from the Materials Project or the Crystallography Open Database and relaxing it with the learned potential PET-OMat"}, "ground_state": {"method": "r²SCAN", "program": "dft", "energy_above_hull_meV_per_atom": 0, "magnetic_order": "none"}, "run_times": {"this_property": ["r²SCAN single point with band energies, 2 runs (16 atoms, 36 k-points): 7 s (bands at 2 k-points) and 17 s (bands at 40 k-points) on 4 vCPUs.", "r²SCAN single point with band energies, 5 runs (16 atoms, 36 k-points): from 12 s to 22 s (both of those: bands at 320 k-points) on 16 vCPUs (AMD EPYC), summing to 75 s.", "BoltzTraP2, band interpolation and Boltzmann transport (16 atoms, 8 bands, 611 irreducible k-points): 13 s on 4 vCPUs (Intel Xeon).", "Together these used 22 vCPU-minutes."]}}